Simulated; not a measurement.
{"formula": "Mg3Mn2Al18", "space_group": "Fd-3m", "property": "magnetic ordering temperature, exchange couplings and magnons", "method": {"name": "r²SCAN linear response, with a classical Monte Carlo", "program": "The DFT code and UppASD 6.0.2"}, "notes": ["The spins are turned slightly, with all the electrons free to relax, and the energy is mapped on E = −Σ J e·e over pairs of unit vectors, so a positive J favours parallel spins.", "The Curie–Weiss temperature is much rougher than an ordering temperature, and can have the wrong sign where couplings compete.", "A coupling's neighbours are the number of such pairs that an atom of its first site has, on average.", "The remaining notes are on the crystal's structure and ground state.", "r²SCAN can give a metal moments that are too large, or that the real one lacks, and can choose the wrong order."], "caution": "Some of these results are doubtful; see the notes after them.", "values": {"curie_temperature_K": 308, "mean_field_temperature_K": 446, "curie_weiss_temperature_K": 446, "model_keeps_the_order": true, "magnon_bandwidth_meV": 197, "mean_spins_with_what_they_induce_μB": {"Mn": 1.81}, "chief_couplings": [{"pair": "Mn–Mn", "distance_Å": 5.09, "neighbours": 6, "J_meV": 19.7}, {"pair": "Mn–Mn", "distance_Å": 8.81, "neighbours": 12, "J_meV": -2.7}, {"pair": "Mn–Mn", "distance_Å": 10.18, "neighbours": 6, "J_meV": -0.9}, {"pair": "Mn–Mn", "distance_Å": 10.18, "neighbours": 6, "J_meV": 0.9}, {"pair": "Mn–Mn", "distance_Å": 11.38, "neighbours": 12, "J_meV": 1.4}, {"pair": "Mn–Mn", "distance_Å": 13.46, "neighbours": 24, "J_meV": 1.2}, {"pair": "Mn–Mn", "distance_Å": 17.63, "neighbours": 12, "J_meV": -1.5}, {"pair": "Mn–Mn", "distance_Å": 17.63, "neighbours": 12, "J_meV": -0.6}]}, "structure": {"origin_choice": 2, "cell": {"a": 14.394}, "sites": [["Mg", "8a", 0.125, 0.125, 0.125], ["Mg", "16c", 0, 0, 0], ["Mn", "16d", 0.5, 0.5, 0.5], ["Al", "48f", 0.488, 0.125, 0.125], ["Al", "96g", 0.0582, 0.0582, 0.326]], "relaxed_in": "r²SCAN", "starting_structure": "a calculated one from the Materials Project"}, "ground_state": {"method": "r²SCAN", "program": "dft", "energy_above_hull_meV_per_atom": 0, "magnetic_order": "ferromagnetic"}, "notes_on_the_results": {"notes": ["In this calculation it is a metal.", "All of one atom's couplings add up to: Mn +115 meV. The model fades them out between 12 and 24 Å, and each sum is of the faded ones, though the chief couplings are given whole.", "In the model this order is stable against every small turn, so no spiral, canting or other order lies lower. But the DFT code, with all the couplings that its k-mesh gives and none faded out, warned that the order is unstable. So it is doubtful that the order holds, though the model keeps it.", "Couplings that oppose this order cancel 35% of those that favour it. The Monte Carlo's figure is sensitive to errors in that share.", "The magnons are from linear spin-wave theory without anisotropy, and the stiffness D of ħω = Dq² is 668 meV Å². That is an exchange stiffness A of 2.6 pJ/m. But the long waves depend too much on distant couplings for that to be given as a value. The higher magnons would be broadened by the electrons' spin flips.", "The response is on a k-mesh of 125 points, with a smearing of 0.1 eV.", "A metal's distant couplings converge slowly. In our test on 142 metals of up to 16 atoms, by the force theorem, a k-mesh 1.5 times as fine, with the couplings faded out by 36 Å, changed the mean-field temperature by a median 1%. It changed those stiffnesses and magnon speeds that we would give as values by a median 3%, and one in ten by over 14%, and it reversed the order's stability against small turns in 9 of the metals."]}, "run_times": {"this_property": ["r²SCAN single point (46 atoms, 3×3×3 k-mesh, spin-polarised, light settings): 8 s on 16 vCPUs (AMD EPYC).", "r²SCAN single point with exchange couplings (46 atoms, 5×5×5 k-mesh, spin-polarised): 24 min on 16 vCPUs (Intel Xeon).", "UppASD, classical Heisenberg Monte Carlo temperature scan with the model's ground state and spin waves (4 spins and 612 couplings per cell, supercells of some thousands of spins): 2.6 min on 2 vCPUs (Intel Xeon).", "Together these used 6.5 vCPU-hours."]}}